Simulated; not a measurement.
{"formula": "Zr2Ir2BiAs", "space_group": "Pm", "property": "refractive index and optical absorption", "method": {"name": "r²SCAN by independent particles, moved to HSE06's gap, without excitons, local fields, phonons or spin–orbit coupling", "program": "dft", "known_error": "In our tests on 54 crystals with direct gaps over 1.2 eV, it missed the refractive index measured below the gap by 3% on average, while Abbe numbers were about a quarter too high, and absorption near the edge was often only half the measured."}, "notes": ["The onsets share the error of HSE06's gap. In our tests on nine compounds of Pd, Pt or Ir without moments, none an oxide, fluoride or chloride, HSE06 missed the measured gap by 0.3 eV on average, either way.", "The remaining notes are on the crystal's structure and ground state.", "The ground state's band edges weren't searched for again with spin–orbit coupling, so its gap with that may be too wide. The ground state's two gaps alone don't show whether spin–orbit coupling has inverted the bands.", "Without spin–orbit coupling, the gap in r²SCAN of a compound of Pb, Bi or Po can be far wider than the real one, as it is in PbTe and Bi₂Te₃.", "With spin–orbit coupling a gap in r²SCAN is usually too narrow, unless the bands are inverted, so it needn't be nearer the real one than the gap without."], "caution": "Some of these results are doubtful; see the notes after them.", "structure": {"cell": {"a": 10.89, "b": 4.443, "c": 10.911, "beta": 109.5}, "sites": [["Zr", "1a", 0, 0, 0], ["Zr", "1a", 0.2417, 0, 0.7544], ["Zr", "1a", 0.4909, 0, 0.5081], ["Zr", "1a", 0.7497, 0, 0.27], ["Zr", "1b", 0.1206, 0.5, 0.3921], ["Zr", "1b", 0.3748, 0.5, 0.1343], ["Zr", "1b", 0.6141, 0.5, 0.8768], ["Zr", "1b", 0.874, 0.5, 0.6327], ["Ir", "1a", 0.0007, 0, 0.7543], ["Ir", "1a", 0.2411, 0, 0.5134], ["Ir", "1a", 0.5049, 0, 0.2678], ["Ir", "1a", 0.745, 0, 0.0067], ["Ir", "1b", 0.1237, 0.5, 0.1218], ["Ir", "1b", 0.3623, 0.5, 0.875], ["Ir", "1b", 0.6102, 0.5, 0.6245], ["Ir", "1b", 0.8739, 0.5, 0.3943], ["Bi", "1a", 0.2449, 0, 0.2586], ["Bi", "1a", 0.4953, 0, 0.009], ["Bi", "1a", 0.7444, 0, 0.7546], ["Bi", "1b", 0.8728, 0.5, 0.1345], ["As", "1a", 0.9963, 0, 0.5113], ["As", "1b", 0.1228, 0.5, 0.8803], ["As", "1b", 0.3676, 0.5, 0.6331], ["As", "1b", 0.6207, 0.5, 0.3873]], "relaxed_in": "r²SCAN", "starting_structure": "a calculated one from the Open Quantum Materials Database"}, "values": {"refractive_index_at_long_wavelengths": 4.04, "electronic_permittivity": 16.3, "refractive_index_at_589_nm": 4.67, "refractive_index_at_589_nm_by_polarisation": {"at 32° from a": 4.65, "at 12° from c": 4.68, "along b": 4.69}, "birefringence_at_long_wavelengths": 0.016, "birefringence_at_589_nm": 0.047, "abbe_number": null, "onset_of_direct_absorption_at_1_per_μm_eV": 0.92, "onset_above_band_gap_eV": 0.07, "onset_of_direct_absorption_at_10_per_μm_eV": 2.08, "direct_absorption_at_589_nm_per_μm": 10, "efficiency_of_an_ideal_solar_cell_0.5_μm_thick_by_direct_absorption_percent": 25.6}, "ground_state": {"method": "r²SCAN", "program": "dft", "energy_above_hull_meV_per_atom": 30, "magnetic_order": "none"}, "notes_on_the_results": {"notes": ["Every transition is moved up by 0.36 eV, which makes the least direct gap 0.84 eV, as in HSE06. That is also its band gap.", "The transition across r²SCAN's least direct gap, at Γ, is allowed: its Kane energy 2|p|²/m is 3.33 eV, as a mean over polarisations. That is summed over the 2 transitions within about 0.03 eV of the lowest. Another strong transition lies only 0.05 eV higher, and isn't counted.", "The polarisations' onsets lie close together: their spread, from where one reaches 1 per μm to where all do, is 0.05 eV.", "Up to 8 eV, the mean ε₂, smoothed by 0.1 eV, has peaks of 26 at 3.6 eV and 19 at 4.9 eV.", "Light of 589 nm lies above the direct gap, so the index there is the real part of a complex one, which we haven't tested and which can change fast with the wavelength. The mean index rises by 0.7013 from 656 to 486 nm, for an Abbe number of 5.2, which doesn't count, since the crystal absorbs at or near those wavelengths.", "Sunlight (AM1.5G) offers 52.4 mA/cm² above the band gap of 0.84 eV, of which a film 500 nm thick on a mirror, with no reflection at its front, absorbs 50.0. With only the radiative loss of a perfect absorber with that gap, a film's efficiency would be 25.6%.", "Spin–orbit coupling, which is left out, narrows the least direct gap by 0.18 eV, and may move the onsets by as much.", "Spin–orbit coupling may invert these bands, which would make this spectrum's edge false."]}, "run_times": {"this_property": ["HSE06 single point with band energies (24 atoms, 48 k-points, bands at 4 k-points): 67 s on 32 vCPUs (Intel Xeon).", "r²SCAN single point with independent-particle optics (24 atoms, 72 k-points, 36-point k-mesh for the optics, 351 bands, k·p interpolation between the k-points): 2.3 min on 16 vCPUs (Intel Xeon).", "r²SCAN single point with independent-particle optics (24 atoms, 72 k-points, 1 k-point for the optics, 110 empty bands): 98 s on 16 vCPUs (Intel Xeon).", "Together these used 98 vCPU-minutes."]}}